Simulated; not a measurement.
{"formula": "K2HfS3", "space_group": "Cmcm", "property": "band gap", "method": {"name": "HSE06, without phonons or spin–orbit coupling, but for the values that name the coupling", "program": "dft", "known_error": "In our tests on 150 semiconductors to which it gave 1 to 4 eV, HSE06 missed the measured gap by 0.3 eV on average, and was up to about 1 eV too narrow in ionic ones."}, "notes": ["The change that spin–orbit coupling makes to the gap is from HSE06 made self-consistent with it.", "Coordinates of k are in the reciprocal axes of the conventional cell."], "values": {"band_gap_eV": 2.7, "gap_type": "direct", "valence_top_at": "zone-boundary point k = (1, 0, 0)", "conduction_bottom_at": "zone-boundary point k = (1, 0, 0)", "least_direct_gap_eV": 2.7, "band_gap_with_spin_orbit_eV": 2.7, "least_direct_gap_with_spin_orbit_eV": 2.7}, "structure": {"cell": {"a": 11.838, "b": 8.383, "c": 6.769}, "sites": [["K", "8g", 0.1607, 0.1646, 0.25], ["Hf", "4c", 0, 0.5875, 0.25], ["S", "4c", 0, 0.8642, 0.25], ["S", "8e", 0.3563, 0, 0]], "relaxed_in": "r²SCAN+rVV10", "starting_structure": "a calculated one from the Open Quantum Materials Database"}, "ground_state": {"method": "r²SCAN+rVV10", "program": "dft", "energy_above_hull_meV_per_atom": 20, "band_gap_eV": 2.11, "band_gap_with_spin_orbit_eV": 2.11, "magnetic_order": "none"}, "notes_on_the_results": {"notes": ["The remaining notes are on the crystal's structure and ground state.", "The crystal lies 20 meV per atom above another structure of this formula, one built by analogy with a form of K₂HfO₃, in space group P6_3/mcm."]}, "run_times": {"this_property": ["HSE06 single point with band energies, 2 runs (12 atoms, bands at 1 k-point): 16 s (3×3×3 k-mesh) and 17 s (36 k-points) on 16 vCPUs (Intel Xeon).", "HSE06+SOC single point with band energies (12 atoms, 3×3×3 k-mesh, bands at 1 k-point): 84 s on 32 vCPUs (Intel Xeon).", "Together these used 54 vCPU-minutes."]}}